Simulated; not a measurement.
{"formula": "K2NaMnO4", "space_group": "Fddd", "property": "electronic permittivity and Born charges", "method": {"name": "HSE06 perturbation theory, with the ions held, on the structure from r²SCAN+U (U = 1.7 eV on Mn), in its magnetic order", "program": "dft", "known_error": "In our tests of HSE06 on 15 magnetic insulators, beside four in which it gave no value or didn't finish, the electronic permittivity was typically 6% from the measured one, and no crystal's mean error was much over 10%, except in two compounds of Eu, whose values were 20 and 51% too high."}, "notes": ["The indices and the reflectance, at normal incidence, hold well below the gap and above the vibrations, and the polarisability is by Clausius and Mossotti's relation. A single permittivity is a mean over directions, and the single index and the reflectance follow from the mean electronic permittivity. The principal indices are listed lowest first, and the birefringence is their spread.", "Tensors have x along a and y in the plane of a and b, and a Born tensor is that of the atom at its site's listed position, with a row for each direction of the field. An element's sites are numbered in the structure's order.", "The structure's stability wasn't tested in HSE06.", "The remaining notes are on the crystal's structure and ground state.", "In our tests on oxides, the gap in r²SCAN with a U missed measured ones by 0.5 eV on average, and was about as often too wide as too narrow.", "r²SCAN+U can choose the wrong magnetic order, or give one to a crystal that really has none."], "caution": "The crystal's structure or ground state is in some doubt; see the notes after the results.", "values": {"electronic_permittivity": 2.79, "refractive_index": 1.67, "principal_refractive_indices": [1.661, 1.663, 1.686], "birefringence": 0.025, "reflectance_below_the_gap": 0.063, "electronic_polarisability_Å3_per_formula_unit": 11.1, "electronic_permittivity_tensor": [[2.76, 0, 0], [0, 2.84, 0], [0, 0, 2.77]], "born_charges_e": [{"site": "K1", "mean": 1.3, "tensor": [[1.41, 0, 0], [0, 1.42, 0.05], [0, -0.1, 1.08]]}, {"site": "K2", "mean": 1.13, "tensor": [[1.02, 0.09, 0], [0.07, 1.09, 0], [0, 0, 1.3]]}, {"site": "Na", "mean": 1.15, "tensor": [[1.23, 0.13, 0], [0.02, 1.07, 0], [0, 0, 1.16]]}, {"site": "Mn", "mean": 3.02, "tensor": [[2.88, 0, 0.16], [0, 3.22, 0], [-0.06, 0, 2.95]]}, {"site": "O1", "mean": -1.63, "tensor": [[-2.18, 0.75, -0.12], [0.91, -1.66, 0.02], [-0.04, 0.04, -1.06]]}, {"site": "O2", "mean": -1.67, "tensor": [[-1.09, -0.04, -0.04], [-0.09, -1.73, 0.87], [0.14, 0.85, -2.18]]}]}, "structure": {"origin_choice": 2, "cell": {"a": 10.355, "b": 11.293, "c": 17.022}, "sites": [["K", "16e", 0.3052, 0.125, 0.125], ["K", "16g", 0.125, 0.125, 0.5148], ["Na", "16g", 0.125, 0.125, 0.283], ["Mn", "16f", 0.125, 0.3819, 0.125], ["O", "32h", 0.0066, 0.03, 0.3811], ["O", "32h", 0.1157, 0.2947, 0.2058]], "relaxed_in": "r²SCAN+U (U = 1.7 eV on Mn)", "starting_structure": "a calculated one from the Materials Project"}, "ground_state": {"method": "r²SCAN+U", "program": "dft", "energy_above_hull_meV_per_atom": 0, "magnetic_order": "antiferromagnetic", "kind_of_order_is_decided_in_this_method": false}, "notes_on_the_results": {"notes": ["The remaining notes are on the crystal's structure and ground state.", "The magnetic order is undecided, since the lowest states are too close to rank with confidence.", "The gap depends on the order: in r²SCAN+U and on the same k-points, another state, with a net moment of 2.0 μB per formula unit, has a gap that is 0.32 eV narrower."]}, "run_times": {"this_property": ["HSE06 single point (32 atoms, 9 k-points, spin-polarised): 4.8 min on 16 vCPUs (AMD EPYC).", "HSE06 DFPT permittivity and Born charges with their ground state (32 atoms, 9 k-points, spin-polarised): 13 min on 32 vCPUs (AMD EPYC).", "Together these used 8.0 vCPU-hours."]}}